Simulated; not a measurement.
{"formula": "Fe5NiIr4", "space_group": "P4/mmm", "property": "electric field gradients and quadrupole couplings", "method": {"name": "r²SCAN", "program": "our DFT code", "known_error": "These runs use our DFT code's usual PAW data, as the ground state did."}, "notes": ["The gradients are for atoms at rest. Vzz is the tensor's principal value of largest size. A coupling is the size of eQVzz/h, for the isotope's tabulated quadrupole moment Q (Stone, IAEA, INDC(NDS)-0833, 2021). A site's number counts its element's sites in the structure's order.", "Spin–orbit coupling is left out, which can move the gradients at and beside Ir. In our tests it moved some heavy elements' by next to nothing, and Bi's in Bi₂Se₃ by over half.", "The gradients are those of the magnetic state, whose order, uneven filling of the orbitals or slight distortion can give a site a gradient or an asymmetry that the structure's symmetry forbids. Where it makes a site's atoms differ, the largest is given. An NQR line leaves out the hyperfine field of that order, which would split it.", "The remaining notes are on the crystal's structure and ground state.", "r²SCAN puts the magnetic metals Cr, Fe and Co too low in energy beside many of their compounds, so one that has been made can seem unstable, most of all where that element is among its competing phases.", "r²SCAN can give a metal moments that are too large, or that the real one lacks, and can choose the wrong order."], "caution": "Some of these results are doubtful; see the notes after them.", "values": {"sites": {"Fe1": {"Vzz_1e21_V_per_m2": -1.61, "asymmetry": 0.08}, "Fe2": {"Vzz_1e21_V_per_m2": -1.66, "asymmetry": 0.21}, "Fe3": {"Vzz_1e21_V_per_m2": -1.36, "asymmetry": 0.29}, "Ni": {"Vzz_1e21_V_per_m2": 1.15, "asymmetry": 0.01, "isotope": "61Ni", "quadrupole_coupling_size_MHz": 4.51, "highest_NQR_line_MHz": 2.26}, "Ir1": {"Vzz_1e21_V_per_m2": 12.3, "asymmetry": 0.56, "Vzz_axis": "along c", "isotope": "191Ir", "quadrupole_coupling_size_MHz": 243, "highest_NQR_line_MHz": 128}, "Ir2": {"Vzz_1e21_V_per_m2": 11.3, "asymmetry": 0.43, "Vzz_axis": "along c", "isotope": "191Ir", "quadrupole_coupling_size_MHz": 223, "highest_NQR_line_MHz": 115}}}, "structure": {"cell": {"a": 2.829, "c": 16.244}, "sites": [["Fe", "1a", 0, 0, 0], ["Fe", "2g", 0, 0, 0.2056], ["Fe", "2g", 0, 0, 0.4094], ["Ni", "1d", 0.5, 0.5, 0.5], ["Ir", "2h", 0.5, 0.5, 0.1031], ["Ir", "2h", 0.5, 0.5, 0.3098]], "relaxed_in": "r²SCAN", "starting_structure": "a calculated one from the Alexandria database"}, "ground_state": {"method": "r²SCAN", "program": "our DFT code", "energy_above_hull_meV_per_atom": 32, "magnetic_order": "antiferromagnetic"}, "notes_on_the_results": {"notes": ["By Löwdin's projections in our DFT code, Ir1's d orbitals hold 8.12 electrons, and dxy + dx²−y² − (dxz + dyz)/2 − dz² is −0.08, with z along the axis of Vzz; Ir2's d orbitals hold 8.12 electrons, and dxy + dx²−y² − (dxz + dyz)/2 − dz² is −0.07, with z along the axis of Vzz. These counts move charge from anions to cations, so they compare only between sites with like neighbours, and to about 0.03 electron. A positive imbalance makes Vzz more positive, but uneven p orbitals, which aren't counted, often outweigh it.", "The gradient at Ir1 and Ir2 is less sure than the known error says.", "The gradient at Ni is less sure than the known error says. In our repeats of gradients over 0.3 × 10²¹ V/m² that passed our other checks, our DFT code's and VASP's sizes differed by over a quarter at 17 of 48 sites of Ni, against 4% of the sites of most other elements.", "At Fe1, Fe2, Fe3 and Ni, a coarser mesh of k-points may change the gradient by up to a quarter, or by 0.04 × 10²¹ V/m² where it is small.", "The remaining notes are on the crystal's structure and ground state.", "In its magnetic order, a distortion strains the crystal by up to 0.7%, which is averaged out in the structure that is given."]}, "run_times": {"this_property": ["Our DFT code, r²SCAN single point with electric field gradients (20 atoms, 714 k-points, spin-polarised): 4.3 min on 16 vCPUs (Intel Xeon).", "Our DFT code, r²SCAN single point with electric field gradients on a coarser k-mesh as a check (20 atoms, 364 k-points, spin-polarised): 59 s on 16 vCPUs (Intel Xeon).", "Our DFT code, r²SCAN single point (20 atoms, 364 k-points, spin-polarised): 61 s on 16 vCPUs (AMD EPYC).", "Together these used 1.7 vCPU-hours."]}}